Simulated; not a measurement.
{"title": "Al dissolved in V₂N", "series": ["Al in conducting nitrides, between the sites", "Al in conducting nitrides, on a metal's site", "Al in conducting nitrides, on a non-metal's site", "Guests in V₂N, between the sites", "Guests in V₂N, on the N site", "Guests in V₂N, on the V site"], "method": "Plane-wave PAW DFT in our DFT code, in a neutral periodic cell of the ideal crystal, of fixed size, at 0 K, with no zero-point energy or spin–orbit coupling. The learned potential PET-MAD-S 1.6 proposed starting structures, and gives none of the values. r²SCAN relaxed them with quicker settings: a 2×2×2 k-mesh, a smearing of 0.2 eV, coarser grids, larger cores for a host's late metals, and plane waves that fade out around 390 eV. r²SCAN's energies are single points at those structures, on a 6×6×6 mesh (interpolated from a coarser one) with that cutoff at 510 eV and a search for lower electronic and magnetic states, and are extrapolated from a smearing of 0.1 eV to none. PBEsol, RPBE and optB86b-vdW gave single points on the coarse mesh, with spin only where r²SCAN has moments and with those structures stretched to each one's own lattice, and take r²SCAN's correction for the mesh.", "definitions": "A solution energy is that of putting one guest atom in the crystal, and is positive where that costs energy. The guest comes from face-centred cubic Al. A removed host atom goes to a reservoir at either of two limits. Each is where the host meets that pure element (body-centred cubic V; N₂ gas) or, if that comes first, where the other element's vacancies cost nothing. Each method has its own limits, which are named as in r²SCAN. These are outer bounds, which ignore antisites, the host's other compounds and any that the guest would form. A relaxation volume is by how much the defect would swell the crystal at a fixed shape (which the bulk modulus also assumes), from the cell's pressure. The strain energy is roughly what that swelling would take off the solution energy, and hasn't been taken off. A route's highest saddle includes the making of any vacancy, and so is its activation energy in equilibrium, along its easiest direction. Routes and sites that aren't listed aren't compared, and may be lower.", "known_errors": "These solution energies haven't been checked against measurements. Interstitials' barriers in compounds haven't been checked against measurements. In compounds, activation energies were on average 51% off the measured ones, and 9 of 10 were too high. That misses our mark for the values. In tests, a final mesh 1.6 times as dense moved 9 solution energies by 0.03 eV on average (0.9% of their size, and 0.06 eV at most). Cells of twice the size moved 15 solution energies by 0.05 eV on average (1.4% of their size, and 0.19 eV at most). VASP in our DFT code's place moved 9 solution energies by 0.01 eV on average (0.3% of their size, and 0.03 eV at most).", "host": {"name": "V₂N", "structure": "ε-Fe₂N type, a hexagonal metal with half its octahedral holes filled", "space_group": "P-31m (162)", "r²SCAN lattice constants, Å": [4.876, 4.876, 4.515], "r²SCAN bulk modulus, GPa": 287, "supercell": "108 sites, at least 10.75 Å from their images", "formation energy, eV per atom": {"r²SCAN": -1.1, "PBEsol": -1.12, "RPBE": -0.85, "optB86b-vdW": -1.1}, "r²SCAN mean Bader charges, e": {"V": 0.89, "N": -1.79}, "r²SCAN chemical potentials, in eV from the pure elements'": {"V-rich": {"V": 0.0, "N": -3.29}, "N-rich": {"V": -1.64, "N": 0.0}}}, "sites": {"on the V site": {"solution energy, eV": {"against pure V": {"r²SCAN": 1.27, "PBEsol": 1.28, "RPBE": 1.21, "optB86b-vdW": 1.25}, "V-rich": {"r²SCAN": 1.27, "PBEsol": 1.28, "RPBE": 1.21, "optB86b-vdW": 1.25}, "N-rich": {"r²SCAN": -0.38, "PBEsol": -0.4, "RPBE": -0.06, "optB86b-vdW": -0.39}}, "agreement": "r²SCAN, PBEsol, RPBE and optB86b-vdW put its value against pure V from 1.21 to 1.28 eV, a spread of 6% of r²SCAN's value.", "in r²SCAN": {"guest's nearest atoms' distances, Å": {"N": [2.01, 2.01, 2.02]}, "guest's Bader charge, e": 1.69, "guest's Bader volume, Å³": 7.1, "guest's moment, μB": 0.0, "relaxation volume, Å³": 0.7, "those distances in the perfect crystal, Å": {"N": [1.98, 1.98, 1.98]}, "guest's distance from the site, Å": 0.04, "largest move of a host atom, Å": 0.07, "strain energy of the fixed cell, eV": 0.0, "atoms around the guest (x y z from it, Å)": "N -0.81 -1.40 -1.19; N 1.62 0.00 -1.19; N -0.85 1.47 1.10; V -1.64 0.00 2.17; V 0.82 1.42 2.17; V 0.81 -1.40 2.20; V 2.44 -1.37 -0.03; V -0.03 -2.80 -0.03; V 2.43 1.43 -0.05; V -2.45 -1.39 -0.05; V 0.81 -1.40 -2.34; V 0.83 1.40 -2.33; V -1.63 -0.02 -2.33; V 0.00 2.85 -0.02; V -2.47 1.42 -0.02; N 1.62 -2.81 1.07; N 1.61 2.83 -1.18; N -3.26 0.02 -1.18"}}, "on the N site": {"solution energy, eV": {"against pure N": {"r²SCAN": 7.23, "PBEsol": 7.51, "RPBE": 6.39, "optB86b-vdW": 7.22}, "V-rich": {"r²SCAN": 3.95, "PBEsol": 4.14, "RPBE": 3.85, "optB86b-vdW": 3.93}, "N-rich": {"r²SCAN": 7.23, "PBEsol": 7.51, "RPBE": 6.39, "optB86b-vdW": 7.22}}, "agreement": "r²SCAN, PBEsol, RPBE and optB86b-vdW put its value against pure N from 6.39 to 7.51 eV, a spread of 15% of r²SCAN's value.", "in r²SCAN": {"guest's nearest atoms' distances, Å": {"V": [2.24, 2.24, 2.25, 2.61, 2.61, 2.61, 2.86, 2.86, 2.86]}, "guest's Bader charge, e": 0.47, "guest's Bader volume, Å³": 10.8, "guest's moment, μB": 0.0, "relaxation volume, Å³": 12.9, "those distances in the perfect crystal, Å": {"V": [1.98, 1.98, 1.98, 1.98, 1.98, 1.98]}, "guest's distance from the site, Å": 0.94, "largest move of a host atom, Å": 0.61, "strain energy of the fixed cell, eV": 0.13, "atoms around the guest (x y z from it, Å)": "V 1.12 -1.94 -0.05; V 1.12 1.94 -0.06; V -2.24 0.00 -0.05; V 1.64 0.00 2.03; V -0.82 -1.42 2.03; V -0.82 1.42 2.03; V 1.62 0.00 -2.36; V -0.81 -1.41 -2.36; V -0.81 1.41 -2.36; N 2.50 -1.46 -1.33; N 2.50 1.46 -1.33; N 0.01 -2.90 -1.33; N -2.52 -1.43 -1.33; N -2.52 1.44 -1.33; N 0.01 2.90 -1.33; V 3.20 0.00 -0.16; V -1.60 -2.77 -0.16; V -1.60 2.77 -0.16", "each Wyckoff site's energy over the lowest, with the quicker settings, eV": [["1a", 0.0], ["2d", 0.22]]}}, "added, as an interstitial": {"solution energy, eV": {"r²SCAN": 5.29, "PBEsol": 5.38, "RPBE": 5.09, "optB86b-vdW": 5.13}, "agreement": "r²SCAN, PBEsol, RPBE and optB86b-vdW put it from 5.09 to 5.38 eV, a spread of 5% of r²SCAN's value.", "in r²SCAN": {"form": "The guest lies off the sites, 1.1 Å from the nearest. Empty or shared sites: N (1.1 Å from the guest), V (1.5 Å from the guest). An atom of V (2.2 Å from the guest) lies off the sites, 1.92 Å from an atom of N. An atom of N (3.2 Å from the guest) lies off the sites, 1.95 Å from an atom of V.", "guest's nearest atoms' distances, Å": {"V": [2.19, 2.22, 2.28, 2.63, 2.68, 2.69, 2.76, 2.76, 2.83]}, "guest's Bader charge, e": 0.53, "guest's Bader volume, Å³": 10.6, "guest's moment, μB": 0.0, "relaxation volume, Å³": 17.3, "atoms around the guest (x y z from it, Å)": "V -0.77 2.04 -0.28; V -0.74 -2.08 0.12; V 2.23 -0.37 -0.26; V -1.51 -0.13 2.15; V 0.94 1.33 2.13; V -1.49 -0.07 -2.24; V 0.95 1.29 -2.24; V 0.93 -1.54 2.10; V 0.93 -1.50 -2.22; N -2.37 1.37 -1.20; V -3.04 -0.13 -0.05; N -2.37 -1.59 1.12; N 0.16 2.86 1.18; N 2.63 1.31 -1.18; N 0.14 -0.11 3.19; V 1.77 2.70 -0.04; N 0.17 -3.06 -1.22; N 2.64 -1.62 1.15; N 0.13 -0.11 -3.40", "strain energy of the fixed cell, eV": 0.24}}}, "compared": {"V-rich": {"lowest of these sites": {"r²SCAN": "V site", "PBEsol": "V site", "RPBE": "V site", "optB86b-vdW": "V site"}, "each route's highest saddle over the guest on its lowest site, eV": {"as an interstitial": {"r²SCAN": 5.71, "PBEsol": 5.51, "RPBE": 5.44, "optB86b-vdW": 5.29}, "by V vacancies": {"r²SCAN": 5.25, "PBEsol": 5.58, "RPBE": 4.86, "optB86b-vdW": 5.32}}, "lowest of these routes": {"r²SCAN": "by V vacancies", "PBEsol": "as an interstitial", "RPBE": "by V vacancies", "optB86b-vdW": "as an interstitial"}}, "N-rich": {"lowest of these sites": {"r²SCAN": "V site", "PBEsol": "V site", "RPBE": "V site", "optB86b-vdW": "V site"}, "each route's highest saddle over the guest on its lowest site, eV": {"as an interstitial": {"r²SCAN": 7.35, "PBEsol": 7.2, "RPBE": 6.71, "optB86b-vdW": 6.93}, "by V vacancies": {"r²SCAN": 3.61, "PBEsol": 3.89, "RPBE": 3.59, "optB86b-vdW": 3.68}}, "lowest of these routes": {"r²SCAN": "by V vacancies", "PBEsol": "by V vacancies", "RPBE": "by V vacancies", "optB86b-vdW": "by V vacancies"}}}, "run_times": ["r²SCAN relaxation of the perfect supercell, in our DFT code (108 atoms): 55 s on 16 vCPUs (AMD EPYC).", "r²SCAN single points at the full cutoff, on the fine mesh with a search for lower electronic states, and on the coarse mesh, in our DFT code, 8 runs (108 to 109 atoms): 657 to 1,333 s each on 16 vCPUs (AMD EPYC).", "single points in PBEsol, RPBE, optB86b-vdW, in our DFT code, 4 runs (108 to 109 atoms): 103 to 759 s each on 8 vCPUs (AMD EPYC).", "relaxations of a reference crystal or molecule in each functional, in our DFT code, 8 runs (1 to 9 atoms): 4 to 49 s each on 8 vCPUs (AMD EPYC).", "a search for single sites' forms with the learned potential PET-MAD-S 1.6, which only proposes structures, 2 runs (108 atoms): 85 to 168 s each on 4 vCPUs (AMD EPYC).", "r²SCAN relaxations of one site, in our DFT code, 2 runs (108 atoms): 133 to 216 s each on 8 vCPUs (AMD EPYC, Intel Xeon).", "a search for forms and paths with the learned potential PET-MAD-S 1.6, which only proposes structures (109 atoms): 1,457 s on 8 vCPUs (AMD EPYC).", "a stretch of the search for the lowest path, which is many r²SCAN relaxations and elastic bands, in our DFT code, 3 runs (109 atoms): 2,338 to 3,458 s each on 16 vCPUs (AMD EPYC).", "single points in HSE06, in our DFT code (109 atoms): 48 s on one H200."]}